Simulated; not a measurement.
{"formula": "Li3VO4", "space_group": "Pnma", "property": "Bader charges", "method": {"name": "r²SCAN, with Bader's analysis of the density", "program": "our DFT code", "known_error": "In our tests on over 100 crystals, our DFT code's and VASP's mean charges of an element differed by 0.01 e in the median, and by about 0.3 e at most, in perchlorates, where our DFT code's match a calculation with all the electrons."}, "notes": ["A Bader charge is not an oxidation state: in a salt it's usually smaller, and in an alloy it also counts how the atoms share the space.", "Our own script averages the atoms' charges, and gives any maximum of the density on a bond between two like atoms of a non-metal or metalloid to those atoms.", "The remaining notes are on the crystal's structure and ground state.", "In a chromate or an alkali metal's vanadate, the gap in r²SCAN can be too wide, as four were by 15 to 23% in our tests."], "structure": {"cell": {"a": 10.795, "b": 6.294, "c": 5.052}, "sites": [["Li", "4c", 0.079, 0.25, 0.1931], ["Li", "8d", 0.1665, 0.5042, 0.812], ["V", "4c", 0.4141, 0.25, 0.8169], ["O", "4c", 0.0635, 0.25, 0.7942], ["O", "4c", 0.4137, 0.25, 0.157], ["O", "8d", 0.1616, 0.5275, 0.2073]], "relaxed_in": "r²SCAN", "starting_structure": "a calculated one from the Materials Project"}, "values": {"mean_charges_e": {"Li": 0.9, "V": 2.26, "O": -1.24}, "mean_basin_volumes_Å3": {"Li": 3.1, "V": 7.3, "O": 17.3}}, "ground_state": {"method": "r²SCAN", "program": "our DFT code", "energy_above_hull_meV_per_atom": 5, "magnetic_order": "none"}, "notes_on_the_results": {"notes": ["The remaining notes are on the crystal's structure and ground state.", "The crystal lies 5 meV per atom above another structure of this formula, a measured one (COD 1528868) in space group Pmn2_1."]}, "run_times": {"this_property": ["Our DFT code, r²SCAN single point with Bader charges (32 atoms, 120 k-points): 12 s on 16 vCPUs (AMD EPYC)."]}}